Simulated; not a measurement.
{"formula": "(NH4)2PtI6", "space_group": "Fm-3m", "property": "relaxed structure and formation energy", "method": {"name": "r²SCAN+rVV10", "program": "dft", "known_error": "On molecular and organic crystals with hydrogen in our tests, none with a Hubbard U, it put 14 formation energies 0.1 eV per atom below their measured enthalpies, and made volumes 5% too small, on average. Its competing phases and elements may have used any of our builds. Put on one zero, their energies agreed within 0.13 meV per atom in nine of ten, but about one magnetic run in fifty ended in another state."}, "notes": ["A learned potential took the relaxation's first steps, and DFT finished it. No distortion of lower symmetry was looked for, except any that an order of spins or orbitals brings, so the crystal may be unstable against one.", "The values with spin–orbit coupling rest on a further run, with no atom moved. All the others leave it out.", "The hull is built from a list of measured and predicted phases of these elements, in the same method. Most of those were relaxed by a learned potential and then loosely by DFT, which in a few left the potential's cell as it was.", "In our tests the cohesive energies of 22 transition metals missed by 0.4 eV per atom on average, and a compound carries its elements' errors in proportion.", "The formation energy leaves out zero-point energy, which matters with so much hydrogen, and in our tests those of compounds rich in N–H bonds lay 0.06 to 0.19 eV per atom below their measured enthalpies.", "The cohesive energy is relative to free atoms, and not to free molecules.", "Our list of phases has no other structure of this formula, so none was compared."], "caution": "Some of these results are doubtful; see the notes after them.", "structure": {"cell": {"a": 11.109}, "sites": [["N", "8c", 0.25, 0.25, 0.25], ["H", "32f", 0.3034, 0.3034, 0.3034], ["Pt", "4a", 0, 0, 0], ["I", "24e", 0.2415, 0, 0]], "relaxed_in": "r²SCAN+rVV10", "before_relaxation": {"source": "a calculated one, made by putting other elements into a structure from the Materials Project or the Crystallography Open Database and relaxing it with the learned potential PET-OMat", "space_group": "Fm-3m", "cell": {"a": 11.299}, "sites": [["N", "8c", 0.25, 0.25, 0.25], ["H", "32f", 0.3029, 0.3029, 0.3029], ["Pt", "4a", 0, 0, 0], ["I", "24e", 0.2386, 0, 0]]}}, "values": {"formation_energy_eV_per_atom": -0.406, "energy_above_hull_meV_per_atom": 0, "cohesive_energy_eV_per_atom": 2.94, "band_gap_eV": 0.36, "gap_is_direct": false, "least_direct_gap_eV": 0.39, "density_g_per_cm3": 4.81, "volume_Å3_per_atom": 20.16, "magnetic_order": "none", "formation_energy_with_spin_orbit_eV_per_atom": -0.397, "band_gap_with_spin_orbit_eV": 0.3, "least_direct_gap_with_spin_orbit_eV": 0.47, "dimensions_of_bonding": 0, "is_polar": false, "nearest_neighbours_Å": {"N–H": 1.03, "Pt–I": 2.68}, "neighbours": {"N": "4 H at 1.03 Å", "H": "1 N at 1.03 Å, facing 3 I at 3.16 Å (N–H···I 132°)", "Pt": "6 I at 2.68 Å [PtI₆ octahedron]", "I": "1 Pt at 2.68 Å"}, "lowest_mixture_of_other_formulas": [{"formula": "NH4I", "space_group": "P4/nmm", "share_of_atoms": 0.706, "formation_energy_eV_per_atom": -0.499, "structure_is_from": "the Materials Project"}, {"formula": "PtI4", "space_group": "Pbca", "share_of_atoms": 0.294, "formation_energy_eV_per_atom": -0.167, "structure_is_from": "the Materials Project"}], "energy_above_that_mixture_meV_per_atom": -4}, "measured": ["Measured: band gap 1.36 eV (cubic vacancy-ordered double perovskite, UV-vis absorption).", "Measured: density 4.61 g/cm³ (cubic).", "Measured: density 4.61 g/cm³ (298 K)."], "notes_on_the_results": {"notes": ["With a gap as narrow as this crystal's, r²SCAN+rVV10 can put the wrong valley lowest, as it does in Ge.", "The strongest bonds, judged by their lengths, form separate PtI₆ and NH₄ groups, and the shortest contact between those is H–I at 3.16 Å. Between atoms other than H it is N–I at 3.93 Å.", "The formation energy is relative to N₂ molecules, H₂ molecules, fcc Pt and solid I₂.", "The relaxed crystal is itself among the listed phases, one built by analogy with a form of N₂H₈PtCl₆.", "No moments survive from a start with parallel spins.", "The band gap is indirect, from Γ to X. The least direct gap lies at X.", "Spin–orbit coupling changes the gap by at most a third, and on average narrows the direct gaps by under a third of the least one, so the bands are taken not to be inverted by it.", "In r²SCAN+rVV10, a gap as narrow as this crystal's is often half the real one, or less."]}, "run_times": {"relaxation_and_ground_state": ["r²SCAN+rVV10 single point, 5 runs (17 atoms): from 13 s (4×4×4 k-mesh, light settings) to 23 s (128 k-points) on 4 vCPUs (Intel Xeon), summing to 86 s.", "r²SCAN+rVV10 relaxation, 2 runs (17 atoms): 8 s (5×5×5 k-mesh, 2 steps) and 13 s (4×4×4 k-mesh, 6 steps) on 16 vCPUs (Intel Xeon).", "r²SCAN+rVV10 single point with band energies (17 atoms, 4×4×4 k-mesh, bands at 33 k-points): 8 s on 16 vCPUs (Intel Xeon).", "r²SCAN+rVV10 single point with band energies, 2 runs (17 atoms, 4×4×4 k-mesh): 13 s (bands at 6 k-points) and 26 s (bands at 12 k-points) on 4 vCPUs (Intel Xeon).", "r²SCAN+rVV10+SOC single point with band energies, 2 runs (17 atoms, 4×4×4 k-mesh): 13 s (bands at 7 k-points) and 17 s (with a search for the band edges over many further k-points) on 16 vCPUs (Intel Xeon).", "Together these used 24 vCPU-minutes."]}}